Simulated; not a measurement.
{"formula": "Eu2Ti2O7", "space_group": "Fd-3m", "property": "magnetic ordering temperature, exchange couplings and magnons", "method": {"name": "r²SCAN+U (U = 5.4 eV on Eu) linear response, with a classical Monte Carlo", "program": "The DFT code and UppASD 6.0.2", "known_error": "Our tests had too few crystals with such spins to give its error."}, "notes": ["The spins are turned slightly, with all the electrons free to relax, and the energy is mapped on E = −Σ J e·e over pairs of unit vectors, so a positive J favours parallel spins.", "The response is on a k-mesh of 64 points, with 232 empty bands and a smearing of 0.05 eV.", "The Curie–Weiss temperature is much rougher than an ordering temperature, and can have the wrong sign where couplings compete.", "With the same couplings, quantum spins S would have mean-field and Curie–Weiss temperatures (S + 1)/S times as large as these classical ones.", "The model leaves out the spins' dipolar energy, which matters where they order at a few kelvin.", "With a U the couplings and magnons may still be too strong. Classical spins order too low, which can hide that in the temperature.", "The remaining notes are on the crystal's structure and ground state.", "r²SCAN puts Eu's filled 4f levels too high, which narrows the gap of a compound of divalent Eu or closes it, and its volume can be 5% too small. It also binds trivalent Eu too weakly, by about 0.6 eV for each Eu atom beyond its usual error, in our test against measurement.", "Beside the open 4f shell of trivalent Ce, Eu or Yb, the gap in r²SCAN usually opens at the 4f levels, and was 4 to 8 times too narrow in our tests on five oxides.", "r²SCAN can choose the wrong magnetic order, or give one to a crystal that really has none."], "caution": "Some of these results are doubtful; see the notes after them.", "structure": {"origin_choice": 2, "cell": {"a": 10.201}, "sites": [["Eu", "16c", 0, 0, 0], ["Ti", "16d", 0.5, 0.5, 0.5], ["O", "8a", 0.125, 0.125, 0.125], ["O", "48f", 0.4234, 0.125, 0.125]], "relaxed_in": "r²SCAN", "starting_structure": "a measured one from the Crystallography Open Database"}, "values": {"curie_temperature_K": null}, "ground_state": {"method": "r²SCAN", "program": "dft", "energy_above_hull_meV_per_atom": 0, "magnetic_order": "ferromagnetic"}, "notes_on_the_results": {"notes": ["None of the figures below is given as a value, since its Eu has the moment of the trivalent ion, whose real orbital moment cancels its spin, so that the real crystal may lack the model's spins on Eu.", "In this calculation it is an insulator. Its spins are Eu 6.00 μB, with what they induce around them.", "The chief couplings in meV, each with the first atom's number of such neighbours: Eu–Eu +0.43 (6 at 3.61 Å).", "All of one atom's couplings add up to: Eu +2.64 meV. The model fades them out between 7 and 14 Å, and each sum is of the faded ones, though the chief couplings are given whole.", "In the model this order is stable against every small turn, so no spiral, canting or other order lies lower.", "In a classical Monte Carlo (UppASD) it orders at 6.8 K, against 10 K in mean field. The Curie–Weiss temperature is +10 K for these classical spins.", "Magnons, by UppASD's linear spin-wave theory without anisotropy: their band is 1.2 meV wide, and the stiffness D of ħω = Dq² is 2.0 meV Å². That is an exchange stiffness A of 0.07 pJ/m.", "In our tests this response put near neighbours' couplings up to about 4 meV too far in favour of the order that it started from. With couplings as weak as these, that can decide whether the order is stable, and raise its temperature and its magnons' energies and speeds.", "The remaining notes are on the crystal's structure and ground state.", "Its Eu has a moment of about 6 μB, which marks it as trivalent, or nearly so. The real trivalent ion has no moment in its ground state, since its orbital moment, which is left out here, cancels its spin. r²SCAN also puts its one empty majority-spin 4f level at or just above the Fermi level, which closes any real gap or makes it far too narrow."]}, "run_times": {"this_property": ["r²SCAN+U single point (22 atoms, 4×4×4 k-mesh, spin-polarised, light settings): 13 s on 4 vCPUs (AMD EPYC).", "r²SCAN+U single point with exchange couplings (22 atoms, 4×4×4 k-mesh, spin-polarised): 2.7 min on 16 vCPUs (AMD EPYC).", "UppASD, classical Heisenberg Monte Carlo temperature scan with the model's ground state and spin waves (4 spins and 372 couplings per cell, supercells of some thousands of spins): 20 s on 16 vCPUs (AMD EPYC).", "Together these used 50 vCPU-minutes."]}}